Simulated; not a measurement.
{"formula": "NaTlCeF6", "space_group": "P-31c", "property": "orbital make-up of the electronic states", "method": {"name": "r²SCAN, with Löwdin's projections of the states", "program": "our DFT code", "known_error": "In our tests on 61 crystals, our DFT code and VASP agreed within 0.05 eV on a centre and 1 point on a share nine times in ten, but another choice of orbitals often changes a share by 10 to 60% of itself, and typically moves a centre by 0.1 eV, or by 0.3 for an early metal's d and 0.7 for a metal's p."}, "notes": ["Our DFT code projects the states on free atoms' orbitals, made orthogonal by Löwdin's method, and our own script averages over energy, so counts and shares are approximate.", "A shell's centre is the mean energy of the middle 80% of its filled states, over all its element's atoms, and its marks are the means around their 10% and 90% points. Its count includes its share of the bonds, so a formally empty shell has one too.", "What a shell has below the lowest energy that is counted, as in the 2s bands of N, O and F, is left out, so its count can be short.", "Energies are from the valence-band top, and states are counted down to −12 eV, or −17 for Tl 6s. A shell may have gaps between its marks, so its centre is a mean and needn't be a level. Weight in a distant band can pull a mark far out, and the centre too.", "The shares of the highest filled and the lowest empty state are means over any states that are degenerate with them. Those within 0.3 eV can differ, since a flatter band nearby can outweigh that state.", "The rest of the states lies in shells that aren't named, such as most elements' outer s, or in no orbital, as between the atoms. Most metals' empty p shells aren't projected on, so their neighbours' counts and shares take in part of that weight.", "The d shell of Ce is wide enough to take in part of the neighbours' states, so its weight in the filled states can be too high.", "These states are calculated without spin–orbit coupling, which would split Ce 4f and Tl 6p.", "The remaining notes are on the crystal's structure and ground state.", "Without spin–orbit coupling, the gap in r²SCAN of a halide of Tl or Pb is typically about 10% too narrow."], "values": {"filled_shells": {"Tl 6s": {"electrons_per_atom": 1.9, "centre_eV": -1.28, "lower_mark_eV": -3.9, "upper_mark_eV": -0.1}, "Tl 6p": {"electrons_per_atom": 0.3, "centre_eV": -2.72, "lower_mark_eV": -3.5, "upper_mark_eV": -1.8}, "Ce 5d": {"electrons_per_atom": 1.2, "centre_eV": -3.16, "lower_mark_eV": -3.7, "upper_mark_eV": -2.5}, "Ce 4f": {"electrons_per_atom": 0.8, "centre_eV": -2.14, "lower_mark_eV": -2.7, "upper_mark_eV": -1.2}, "F 2p": {"electrons_per_atom": 5.5, "centre_eV": -2.36, "lower_mark_eV": -3.4, "upper_mark_eV": -1.7}}, "shares_within_0.3_eV_of_the_valence_band_top_percent": {"Tl 6s": 58, "F 2p": 35, "Ce 4f": 3, "Ce 5d": 1, "the rest": 3}, "shares_within_0.3_eV_of_the_conduction_band_bottom_percent": {"Ce 4f": 97, "F 2p": 2}, "shares_of_the_highest_filled_state_percent": {"Tl 6s": 55, "F 2p": 38, "Ce 4f": 6, "the rest": 1}, "shares_of_the_lowest_empty_state_percent": {"Ce 4f": 100}}, "structure": {"cell": {"a": 6.062, "c": 11.243}, "sites": [["Na", "2c", "1/3", "2/3", 0.25], ["Tl", "2b", 0, 0, 0], ["Ce", "2d", "2/3", "1/3", 0.25], ["F", "12i", 0.0169, 0.3804, 0.647]], "relaxed_in": "r²SCAN", "starting_structure": "a calculated one from the Alexandria database"}, "ground_state": {"method": "r²SCAN", "program": "our DFT code", "energy_above_hull_meV_per_atom": 66, "magnetic_order": "none"}, "run_times": {"this_property": ["Our DFT code, r²SCAN single point with density of states (18 atoms, 75 k-points, 605-point k-mesh for the density of states): 32 s on 16 vCPUs (Intel Xeon)."]}}